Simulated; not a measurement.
{"formula": "InGa3Al", "space_group": "C2/m", "property": "optical response and colour of a metal", "method": {"name": "r²SCAN", "program": "dft", "known_error": "In our tests on 21 metals, its reflectance near 633 nm missed the measured one by 4 percentage points in the median, but by 19 to 28 in copper, TiN and AuAl₂, and in an earlier test by 38 in VN."}, "notes": ["The spectrum is that of independent particles, without local fields or spin–orbit coupling. The free electrons' damping isn't calculated, but taken as 0.1 eV. The transitions between bands are smeared by 0.1 eV, and their lifetimes, which would smooth peaks and dips, are left out.", "A reflectance is a flat surface's at normal incidence, and the colour is that of its mirror reflection in daylight. They and ε are means over polarisations. The film is free-standing and has that mean ε, and the sunlight is AM1.5G. The sphere is far smaller than the wavelength, and a value for a range is a mean over photon energy.", "The lowest plasmon is taken as the first energy at which ε₁ rises through zero with an ε₂ under 2, or under 5 if that zero is sharp. The strongest peak of energy loss can lie far higher. Over 8 eV ε₁ often grazes zero, so the plasmon can be many eV wide, and another zero could have counted. Its energy hasn't been tested against measurement."], "caution": "The crystal's structure or ground state is in some doubt; see the notes after the results.", "values": {"unscreened_plasma_energy_of_free_electrons_eV": 6.68, "least_unscreened_plasma_energy_over_polarisations_eV": 6.11, "polarisation_of_plasmon_and_onset": "in the direction in which the crystal conducts best", "lowest_plasmon_eV": 13.12, "interband_onset_eV": null, "reflectance_percent": {"450 nm": 85, "550 nm": 84, "633 nm": 84, "650 nm": 84}, "permittivity_at_633_nm": {"ε1": -42, "ε2": 34}, "interband_ε2": {"0.5 eV": 184, "0.75 eV": 117, "1 eV": 96, "1.25 eV": 82, "1.5 eV": 61, "2 eV": 32, "3 eV": 9.8, "5 eV": 1.9}, "plasmonic_quality_−ε1/ε2_at_633_nm": 1.2, "colour_CIELAB": {"L*": 93, "a*": 0, "b*": -1, "C*": 1}, "sunlight_absorbed_by_an_opaque_piece_percent": 16, "daylight_through_a_10_nm_film_percent": 9, "width_of_hyperbolic_range_eV": 0.0, "absorption_of_a_small_sphere_in_water_um2_per_um3": {"400 to 700 nm": 4.5, "700 to 1350 nm": 1.4}, "mean_interband_ε2_from_800_to_2500_nm": 101}, "structure": {"cell": {"a": 11.336, "b": 5.872, "c": 6.338, "beta": 107.78}, "sites": [["In", "4i", 0.141, 0, 0.0475], ["Ga", "4i", 0.5734, 0, 0.7901], ["Ga", "8j", 0.1235, 0.2195, 0.5068], ["Al", "4i", 0.3293, 0, -0.213]], "relaxed_in": "r²SCAN", "starting_structure": "a calculated one from the Alexandria database"}, "ground_state": {"method": "r²SCAN", "program": "dft", "energy_above_hull_meV_per_atom": 90, "magnetic_order": "none"}, "notes_on_the_results": {"notes": ["The free electrons' plasma energy is 6.68 eV (7.6 nearly perpendicular to the bc plane, 6.3 at 7° from c and 6.1 along b). The plasmon is given for light polarised in the direction in which the crystal conducts best. With the transitions between bands, the lowest plasmon lies at 13.12 eV, where that polarisation's ε₁ rises through zero and ε₂, with the free electrons' part, is 0.10.", "For light polarised in the direction in which the crystal conducts best, the ε₂ of the transitions between bands is already over 1 at 0.3 eV, the lowest energy that is looked at, so no onset is given. A clear window, in which it stays under 1 just above the plasmon, is looked for only where the plasmon lies under 5 eV.", "At 633 nm, depending on the polarisation, the reflectance runs from 81 to 87%, a contrast of 6 points.", "The absorption of a small sphere of it in water has no strong, clear peak between 0.5 and 5 eV, but rises to 48 μm² per μm³ by 5 eV. The sphere's plasmon needs ε₁ near −3.5 and a small ε₂.", "The remaining notes are on the crystal's structure and ground state.", "The crystal's relaxation moved far from the starting structure."]}, "run_times": {"this_property": ["r²SCAN single point with independent-particle optics (10 atoms, 300 k-points, 150-point k-mesh for the optics, 115 bands, k·p interpolation between the k-points): 24 s on 16 vCPUs (AMD EPYC)."]}}